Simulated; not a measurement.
{"formula": "ZrNi15Ge4", "space_group": "P4/mmm", "property": "orbital make-up of the electronic states", "method": {"name": "r²SCAN, with Löwdin's projections of the states", "program": "our DFT code", "known_error": "In our tests on 61 crystals, our DFT code and VASP agreed within 0.05 eV on a centre and 1 point on a share nine times in ten, but another choice of orbitals often changes a share by 10 to 60% of itself, and typically moves a centre by 0.1 eV, or by 0.3 for an early metal's d and 0.7 for a metal's p."}, "notes": ["Our DFT code projects the states on free atoms' orbitals, made orthogonal by Löwdin's method, and our own script averages over energy, so counts and shares are approximate.", "A shell's centre is the mean energy of the middle 80% of its filled states, over all its element's atoms, and its marks are the means around their 10% and 90% points. Its count includes its share of the bonds, so a formally empty shell has one too.", "Energies are from the Fermi level, and states are counted down to −12 eV, or −17 for Zr 4d, Ge 4s and Ge 4p. A shell may have gaps between its marks, so its centre is a mean and needn't be a level. Weight in a distant band can pull a mark far out, and the centre too.", "Densities of states are of both spins, and are converged to about 5%, except beside narrow peaks and in dips. Those at the Fermi level are averaged over about 0.1 eV, so beside a steep edge they take in its tail.", "The rest of the states lies in shells that aren't named, such as most elements' outer s, or in no orbital, as between the atoms. Most metals' empty p shells aren't projected on, so their neighbours' counts and shares take in part of that weight."], "values": {"filled_shells": {"Zr 4d": {"electrons_per_atom": 3.3, "centre_eV": -3.24, "lower_mark_eV": -5.0, "upper_mark_eV": -1.3}, "Ni 3d": {"electrons_per_atom": 8.9, "centre_eV": -1.99, "lower_mark_eV": -3.9, "upper_mark_eV": -0.7}, "Ge 4s": {"electrons_per_atom": 1.5, "centre_eV": -9.82, "lower_mark_eV": -11.7, "upper_mark_eV": -3.5}, "Ge 4p": {"electrons_per_atom": 3.0, "centre_eV": -4.95, "lower_mark_eV": -7.2, "upper_mark_eV": -2.3}}, "states_at_the_fermi_level_per_eV_per_atom": 0.49, "mean_states_per_eV_per_atom_in_ranges_from_the_fermi_level": {"−1.5 to 0 eV": 1.95, "−0.3 to 0 eV": 0.94, "0 to 0.3 eV": 0.24, "0 to 1.5 eV": 0.46}, "shares_at_the_fermi_level_percent": {"Ni 3d": 88, "Ge 4p": 5, "Zr 4d": 1, "Ge 4s": 1, "the rest": 5}, "states_at_the_fermi_level_per_eV_per_atom_of_its_element": {"Zr 4d": 0.14, "Ni 3d": 0.57, "Ge 4s": 0.023, "Ge 4p": 0.12}}, "structure": {"cell": {"a": 3.584, "c": 17.724}, "sites": [["Zr", "1a", 0, 0, 0], ["Ni", "1c", 0.5, 0.5, 0], ["Ni", "2e", 0, 0.5, 0.5], ["Ni", "2h", 0.5, 0.5, 0.2064], ["Ni", "2h", 0.5, 0.5, 0.4018], ["Ni", "4i", 0, 0.5, 0.1085], ["Ni", "4i", 0, 0.5, 0.3037], ["Ge", "2g", 0, 0, 0.2059], ["Ge", "2g", 0, 0, 0.4021]], "relaxed_in": "r²SCAN", "starting_structure": "a calculated one from the Alexandria database"}, "ground_state": {"method": "r²SCAN", "program": "our DFT code", "energy_above_hull_meV_per_atom": 18, "magnetic_order": "none"}, "notes_on_the_results": {"notes": ["Within 1.5 eV of the Fermi level the density of states, per eV and atom and averaged over about 0.1 eV, is highest (3.32) at −1.20 eV. It stays above half of that from −1.63 to −0.68 eV, which reaches beyond those 1.5 eV. Within 1.5 eV of the Fermi level it is lowest (0.20) at +0.20 eV."]}, "run_times": {"this_property": ["Our DFT code, r²SCAN single point with density of states, 3 runs (20 atoms, 1,296-point k-mesh for the density of states, spin-polarised): from 6.0 min (675 k-points) to 10 min (300 k-points) on 16 vCPUs (Intel Xeon), summing to 24 min."]}}